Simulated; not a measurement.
{"formula": "CdS", "space_group": "P6_3mc", "property": "optical phonons", "units": {"highest phonon at Γ with LO–TO splitting": "cm⁻¹", "TO phonon at Γ": "cm⁻¹", "LO phonon at Γ": "cm⁻¹", "highest phonon at Γ without LO–TO splitting": "cm⁻¹"}, "notes": ["The starting structure is a measured one from the Crystallography Open Database, with 4 atoms in the primitive cell.", "A method without structure_from relaxed the crystal itself. Its time sums all of its runs on this crystal, with any search of magnetic orders. A method with structure_from starts from that ground state, whose runs its time leaves out, and so does one with relaxed_again_from, which then relaxes the crystal by its own method. Runs on elements and free atoms, which many crystals share, are mostly left out too. Machines differ, so like runs' times can differ severalfold. K-points are counted before symmetry."], "caution": "Some of these results are doubtful; see the notes after them.", "calculated": {"learned potentials": [{"method": "PET-MAD, harmonic, on a structure that the potential relaxed and DFT didn't", "program": "the learned potential PET-MAD", "relaxed_again_from": "r²SCAN+rVV10", "calculation": "harmonic phonons in a learned potential", "values": {"highest phonon at Γ without LO–TO splitting": 301}, "vCPU_hours": 0.043, "longest_run": "phonopy, phonon spectrum and thermal properties from given force constants (4 atoms): 2 s on 4 vCPUs (AMD EPYC)"}, {"method": "PET-OMAD, harmonic, on a structure that the potential relaxed and DFT didn't", "program": "the learned potential PET-OMAD", "relaxed_again_from": "r²SCAN+rVV10", "calculation": "harmonic phonons in a learned potential", "values": {"highest phonon at Γ without LO–TO splitting": 294}, "vCPU_hours": 0.032, "longest_run": "phonopy, phonon dispersion from given force constants (4 atoms): 2 s on 4 vCPUs (AMD EPYC)"}, {"method": "PET-OMat, harmonic, on a structure that the potential relaxed and DFT didn't", "program": "the learned potential PET-OMat", "relaxed_again_from": "r²SCAN+rVV10", "calculation": "harmonic phonons in a learned potential", "values": {"highest phonon at Γ without LO–TO splitting": 281}, "vCPU_hours": 0.034, "longest_run": "phonopy, phonon spectrum and thermal properties from given force constants (4 atoms): 2 s on 4 vCPUs (AMD EPYC)"}], "the local density approximation": [{"method": "LDA", "program": "our DFT code", "structure_from": "LDA", "calculation": "the dielectric response", "qualified_as": {"TO phonon at Γ": "the highest polar mode's", "LO phonon at Γ": "the highest of several in any direction"}, "caution": "Some of these results are doubtful; see the notes after them.", "values": {"highest phonon at Γ with LO–TO splitting": 307, "TO phonon at Γ": 248, "LO phonon at Γ": 298}, "vCPU_hours": 0.071, "longest_run": "Our DFT code, LDA DFPT Γ-point phonons, permittivity and Born charges with their ground state (4 atoms, 320 k-points, 1,152-point k-mesh for the field's response in a reduced basis): 64 s on 4 vCPUs (Intel Xeon)", "notes_on_the_results": {"notes": ["In LDA, whose gaps are usually too narrow, the least direct gap is only 1.03 eV, so ε∞, which screens the LO–TO splitting, may be too large."]}}, {"method": "LDA", "program": "our DFT code", "structure_from": "LDA", "calculation": "lattice dynamics at Γ", "values": {"highest phonon at Γ without LO–TO splitting": 307}, "vCPU_hours": 0.12, "longest_run": "Our DFT code, LDA DFPT Γ-point phonons with their ground state (4 atoms, 320 k-points): 27 s on 4 vCPUs (Intel Xeon)"}], "GGAs": [{"method": "AM05", "program": "VASP 6.6.1", "structure_from": "AM05", "calculation": "lattice dynamics at Γ", "values": {"highest phonon at Γ without LO–TO splitting": 291}}, {"method": "BLYP", "program": "our DFT code", "structure_from": "BLYP", "calculation": "the dielectric response", "qualified_as": {"TO phonon at Γ": "the highest polar mode's", "LO phonon at Γ": "the highest of several in any direction"}, "caution": "Some of these results are doubtful; see the notes after them.", "values": {"highest phonon at Γ with LO–TO splitting": 266, "TO phonon at Γ": 204, "LO phonon at Γ": 266}, "vCPU_hours": 0.082, "longest_run": "Our DFT code, BLYP DFPT Γ-point phonons, permittivity and Born charges with their ground state (4 atoms, 320 k-points, 1,568-point non-uniform k-mesh for the field's response in a reduced basis): 74 s on 4 vCPUs (Intel Xeon)", "notes_on_the_results": {"notes": ["In BLYP, whose gaps are usually too narrow, the least direct gap is only 0.90 eV, so ε∞, which screens the LO–TO splitting, may be too large."]}}, {"method": "BLYP", "program": "our DFT code", "structure_from": "BLYP", "calculation": "lattice dynamics at Γ", "values": {"highest phonon at Γ without LO–TO splitting": 266}, "vCPU_hours": 0.12, "longest_run": "Our DFT code, BLYP DFPT Γ-point phonons with their ground state (4 atoms, 1,008 k-points): 21 s on 16 vCPUs (Intel Xeon)"}, {"method": "PBE", "program": "our DFT code", "structure_from": "PBE", "calculation": "the dielectric response", "qualified_as": {"TO phonon at Γ": "the highest polar mode's", "LO phonon at Γ": "the highest of several in any direction"}, "caution": "Some of these results are doubtful; see the notes after them.", "values": {"highest phonon at Γ with LO–TO splitting": 280, "TO phonon at Γ": 220, "LO phonon at Γ": 279}, "vCPU_hours": 0.2, "longest_run": "Our DFT code, PBE DFPT Γ-point phonons, permittivity and Born charges with their ground state (4 atoms, 320 k-points, 1,568-point k-mesh for the field's response in a reduced basis): 3.0 min on 4 vCPUs (Intel Xeon)", "notes_on_the_results": {"notes": ["In PBE, whose gaps are usually too narrow, the least direct gap is only 1.11 eV, so ε∞, which screens the LO–TO splitting, may be too large."]}}, {"method": "PBE", "program": "our DFT code", "structure_from": "PBE", "calculation": "lattice dynamics at Γ", "values": {"highest phonon at Γ without LO–TO splitting": 280}, "vCPU_hours": 0.27, "longest_run": "Our DFT code, PBE DFPT Γ-point phonons with their ground state (4 atoms, 320 k-points): 49 s on 4 vCPUs (Intel Xeon)"}, {"method": "PBEsol", "program": "our DFT code", "structure_from": "PBEsol", "calculation": "the dielectric response", "qualified_as": {"TO phonon at Γ": "the highest polar mode's", "LO phonon at Γ": "the highest of several in any direction"}, "caution": "Some of these results are doubtful; see the notes after them.", "values": {"highest phonon at Γ with LO–TO splitting": 295, "TO phonon at Γ": 237, "LO phonon at Γ": 291}, "vCPU_hours": 0.088, "longest_run": "Our DFT code, PBEsol DFPT Γ-point phonons, permittivity and Born charges with their ground state (4 atoms, 320 k-points, 1,568-point k-mesh for the field's response in a reduced basis): 79 s on 4 vCPUs (Intel Xeon)", "notes_on_the_results": {"notes": ["In PBEsol, whose gaps are usually too narrow, the least direct gap is only 1.10 eV, so ε∞, which screens the LO–TO splitting, may be too large."]}}, {"method": "PBEsol", "program": "our DFT code", "structure_from": "PBEsol", "calculation": "lattice dynamics at Γ", "values": {"highest phonon at Γ without LO–TO splitting": 295}, "vCPU_hours": 0.14, "longest_run": "Our DFT code, PBEsol DFPT Γ-point phonons with their ground state (4 atoms, 1,152 k-points): 27 s on 16 vCPUs (Intel Xeon)"}, {"method": "PBEsol, harmonic, on the crystal relaxed again in that", "program": "our DFT code", "relaxed_again_from": "r²SCAN+rVV10", "calculation": "harmonic phonons", "values": {"highest phonon at Γ without LO–TO splitting": 295, "highest phonon at Γ with LO–TO splitting": 295}, "vCPU_hours": 1.5, "longest_run": "Our DFT code, PBEsol DFPT permittivity and Born charges with their ground state (4 atoms, 320 k-points, 1,568-point k-mesh for the field's response in a reduced basis): 86 s on 4 vCPUs (Intel Xeon)"}, {"method": "revPBE", "program": "our DFT code", "structure_from": "revPBE", "calculation": "the dielectric response", "qualified_as": {"TO phonon at Γ": "the highest polar mode's", "LO phonon at Γ": "the highest of several in any direction"}, "caution": "Some of these results are doubtful; see the notes after them.", "values": {"highest phonon at Γ with LO–TO splitting": 272, "TO phonon at Γ": 209, "LO phonon at Γ": 272}, "vCPU_hours": 0.088, "longest_run": "Our DFT code, revPBE DFPT Γ-point phonons, permittivity and Born charges with their ground state (4 atoms, 320 k-points, 1,568-point k-mesh for the field's response in a reduced basis): 79 s on 4 vCPUs (Intel Xeon)", "notes_on_the_results": {"notes": ["In revPBE, whose gaps are usually too narrow, the least direct gap is only 1.18 eV, so ε∞, which screens the LO–TO splitting, may be too large."]}}, {"method": "revPBE", "program": "our DFT code", "structure_from": "revPBE", "calculation": "lattice dynamics at Γ", "values": {"highest phonon at Γ without LO–TO splitting": 271}, "vCPU_hours": 0.12, "longest_run": "Our DFT code, revPBE DFPT Γ-point phonons with their ground state (4 atoms, 1,008 k-points): 21 s on 16 vCPUs (Intel Xeon)"}, {"method": "RPBE", "program": "our DFT code", "structure_from": "RPBE", "calculation": "the dielectric response", "qualified_as": {"TO phonon at Γ": "the highest polar mode's", "LO phonon at Γ": "the highest of several in any direction"}, "caution": "Some of these results are doubtful; see the notes after them.", "values": {"highest phonon at Γ with LO–TO splitting": 270, "TO phonon at Γ": 205, "LO phonon at Γ": 270}, "vCPU_hours": 0.094, "longest_run": "Our DFT code, RPBE DFPT Γ-point phonons, permittivity and Born charges with their ground state (4 atoms, 320 k-points, 1,568-point k-mesh for the field's response in a reduced basis): 85 s on 4 vCPUs (Intel Xeon)", "notes_on_the_results": {"notes": ["In RPBE, whose gaps are usually too narrow, the least direct gap is only 1.20 eV, so ε∞, which screens the LO–TO splitting, may be too large."]}}, {"method": "RPBE", "program": "our DFT code", "structure_from": "RPBE", "calculation": "lattice dynamics at Γ", "values": {"highest phonon at Γ without LO–TO splitting": 268}, "vCPU_hours": 0.17, "longest_run": "Our DFT code, RPBE DFPT Γ-point phonons with their ground state (4 atoms, 1,008 k-points): 31 s on 16 vCPUs (Intel Xeon)"}], "GGAs with dispersion forces": [{"method": "BEEF-vdW", "program": "VASP 6.6.1", "structure_from": "BEEF-vdW", "calculation": "lattice dynamics at Γ", "values": {"highest phonon at Γ without LO–TO splitting": 277}}, {"method": "optB86b-vdW", "program": "VASP 6.6.1", "structure_from": "optB86b-vdW", "calculation": "lattice dynamics at Γ", "values": {"highest phonon at Γ without LO–TO splitting": 290}}, {"method": "optB88-vdW", "program": "VASP 6.6.1", "structure_from": "optB88-vdW", "calculation": "lattice dynamics at Γ", "values": {"highest phonon at Γ without LO–TO splitting": 286}}, {"method": "PBE+D3", "program": "our DFT code", "structure_from": "PBE+D3", "calculation": "the dielectric response", "qualified_as": {"TO phonon at Γ": "the highest polar mode's", "LO phonon at Γ": "the highest of several in any direction"}, "caution": "Some of these results are doubtful; see the notes after them.", "values": {"highest phonon at Γ with LO–TO splitting": 294, "TO phonon at Γ": 235, "LO phonon at Γ": 291}, "vCPU_hours": 0.18, "longest_run": "Our DFT code, PBE+D3 DFPT Γ-point phonons, permittivity and Born charges with their ground state (4 atoms, 320 k-points, 1,568-point k-mesh for the field's response in a reduced basis): 2.7 min on 4 vCPUs (Intel Xeon)", "notes_on_the_results": {"notes": ["In PBE+D3, whose gaps are usually too narrow, the least direct gap is only 1.20 eV, so ε∞, which screens the LO–TO splitting, may be too large."]}}, {"method": "PBE+D3", "program": "our DFT code", "structure_from": "PBE+D3", "calculation": "lattice dynamics at Γ", "values": {"highest phonon at Γ without LO–TO splitting": 294}, "vCPU_hours": 0.28, "longest_run": "Our DFT code, PBE+D3 DFPT Γ-point phonons with their ground state (4 atoms, 1,152 k-points): 50 s on 16 vCPUs (Intel Xeon)"}, {"method": "rev-vdW-DF2", "program": "VASP 6.6.1", "structure_from": "rev-vdW-DF2", "calculation": "lattice dynamics at Γ", "values": {"highest phonon at Γ without LO–TO splitting": 288}}, {"method": "revPBE+D3", "program": "our DFT code", "structure_from": "revPBE+D3", "calculation": "the dielectric response", "qualified_as": {"TO phonon at Γ": "the highest polar mode's", "LO phonon at Γ": "the highest of several in any direction"}, "caution": "Some of these results are doubtful; see the notes after them.", "values": {"highest phonon at Γ with LO–TO splitting": 299, "TO phonon at Γ": 239, "LO phonon at Γ": 296}, "vCPU_hours": 0.09, "longest_run": "Our DFT code, revPBE+D3 DFPT Γ-point phonons, permittivity and Born charges with their ground state (4 atoms, 320 k-points, 1,568-point k-mesh for the field's response in a reduced basis): 81 s on 4 vCPUs (Intel Xeon)", "notes_on_the_results": {"notes": ["In revPBE+D3, whose gaps are usually too narrow, the least direct gap is only 1.36 eV, so ε∞, which screens the LO–TO splitting, may be too large."]}}, {"method": "revPBE+D3", "program": "our DFT code", "structure_from": "revPBE+D3", "calculation": "lattice dynamics at Γ", "values": {"highest phonon at Γ without LO–TO splitting": 299}, "vCPU_hours": 0.16, "longest_run": "Our DFT code, revPBE+D3 DFPT Γ-point phonons with their ground state (4 atoms, 1,152 k-points): 32 s on 16 vCPUs (Intel Xeon)"}, {"method": "rVV10", "program": "VASP 6.6.1", "structure_from": "rVV10", "calculation": "lattice dynamics at Γ", "values": {"highest phonon at Γ without LO–TO splitting": 283}}, {"method": "vdW-DF-cx", "program": "VASP 6.6.1", "structure_from": "vdW-DF-cx", "calculation": "lattice dynamics at Γ", "values": {"highest phonon at Γ without LO–TO splitting": 294}}, {"method": "vdW-DF2", "program": "VASP 6.6.1", "structure_from": "vdW-DF2", "calculation": "lattice dynamics at Γ", "values": {"highest phonon at Γ without LO–TO splitting": 264}}, {"method": "vdW-DF3-opt2", "program": "VASP 6.6.1", "structure_from": "vdW-DF3-opt2", "calculation": "lattice dynamics at Γ", "values": {"highest phonon at Γ without LO–TO splitting": 290}}], "meta-GGAs": [{"method": "LAK", "program": "VASP 6.6.1", "structure_from": "LAK", "calculation": "lattice dynamics at Γ", "values": {"highest phonon at Γ without LO–TO splitting": 294}}, {"method": "MS2", "program": "VASP 6.6.1", "structure_from": "MS2", "calculation": "lattice dynamics at Γ", "values": {"highest phonon at Γ without LO–TO splitting": 296}}, {"method": "OFR2", "program": "VASP 6.6.1", "structure_from": "OFR2", "calculation": "lattice dynamics at Γ", "values": {"highest phonon at Γ without LO–TO splitting": 296}}, {"method": "revTPSS", "program": "VASP 6.6.1", "structure_from": "revTPSS", "calculation": "lattice dynamics at Γ", "values": {"highest phonon at Γ without LO–TO splitting": 285}}, {"method": "r²SCAN", "program": "our DFT code", "structure_from": "r²SCAN", "calculation": "the dielectric response", "qualified_as": {"TO phonon at Γ": "the highest polar mode's", "LO phonon at Γ": "the highest of several in any direction"}, "values": {"highest phonon at Γ with LO–TO splitting": 295, "TO phonon at Γ": 231, "LO phonon at Γ": 295}, "vCPU_hours": 0.11, "longest_run": "Our DFT code, r²SCAN DFPT Γ-point phonons, permittivity and Born charges with their ground state (4 atoms, 196 k-points, 600-point k-mesh for the field's response in a reduced basis): 95 s on 4 vCPUs (Intel Xeon)"}, {"method": "r²SCAN", "program": "our DFT code", "structure_from": "r²SCAN", "calculation": "lattice dynamics at Γ", "values": {"highest phonon at Γ without LO–TO splitting": 295}, "vCPU_hours": 0.04, "longest_run": "Our DFT code, r²SCAN DFPT Γ-point phonons with their ground state (4 atoms, 196 k-points): 36 s on 4 vCPUs (Intel Xeon)"}, {"method": "r²SCAN+D3", "program": "our DFT code", "structure_from": "r²SCAN+D3", "calculation": "the dielectric response", "qualified_as": {"TO phonon at Γ": "the highest polar mode's", "LO phonon at Γ": "the highest of several in any direction"}, "values": {"highest phonon at Γ with LO–TO splitting": 301, "TO phonon at Γ": 238, "LO phonon at Γ": 300}, "vCPU_hours": 0.16, "longest_run": "Our DFT code, r²SCAN+D3 DFPT Γ-point phonons, permittivity and Born charges with their ground state (4 atoms, 196 k-points, 600-point k-mesh for the field's response in a reduced basis): 2.4 min on 4 vCPUs (Intel Xeon)"}, {"method": "r²SCAN+D3", "program": "our DFT code", "structure_from": "r²SCAN+D3", "calculation": "lattice dynamics at Γ", "values": {"highest phonon at Γ without LO–TO splitting": 301}, "vCPU_hours": 0.058, "longest_run": "Our DFT code, r²SCAN+D3 DFPT Γ-point phonons with their ground state (4 atoms, 196 k-points): 52 s on 4 vCPUs (Intel Xeon)"}, {"method": "r²SCAN+D4", "program": "our DFT code", "structure_from": "r²SCAN+D4", "calculation": "the dielectric response", "qualified_as": {"TO phonon at Γ": "the highest polar mode's", "LO phonon at Γ": "the highest of several in any direction"}, "values": {"highest phonon at Γ with LO–TO splitting": 300, "TO phonon at Γ": 236, "LO phonon at Γ": 299}, "vCPU_hours": 0.13, "longest_run": "Our DFT code, r²SCAN DFPT permittivity and Born charges with their ground state (4 atoms, 196 k-points, 600-point k-mesh for the field's response in a reduced basis): 91 s on 4 vCPUs (Intel Xeon)"}, {"method": "r²SCAN+D4", "program": "our DFT code", "structure_from": "r²SCAN+D4", "calculation": "lattice dynamics at Γ", "values": {"highest phonon at Γ without LO–TO splitting": 300}, "vCPU_hours": 0.032, "longest_run": "Our DFT code, r²SCAN+D4 finite-difference Γ-point phonons with their ground state (4 atoms, 196 k-points): 29 s on 4 vCPUs (Intel Xeon)"}, {"method": "r²SCAN+rVV10", "program": "our DFT code", "structure_from": "r²SCAN+rVV10", "calculation": "the dielectric response", "qualified_as": {"TO phonon at Γ": "the highest polar mode's", "LO phonon at Γ": "the highest of several in any direction"}, "values": {"highest phonon at Γ with LO–TO splitting": 300, "TO phonon at Γ": 238, "LO phonon at Γ": 300}, "vCPU_hours": 0.19, "longest_run": "Our DFT code, r²SCAN+rVV10 finite-difference Γ-point phonons with their ground state (4 atoms, 196 k-points): 87 s on 4 vCPUs (Intel Xeon)"}, {"method": "r²SCAN+rVV10", "program": "VASP 6.6.1", "structure_from": "r²SCAN+rVV10", "calculation": "the dielectric response", "qualified_as": {"TO phonon at Γ": "the highest polar mode's", "LO phonon at Γ": "the highest of several in any direction"}, "notes": ["VASP calculated the response to a field from finite fields, and the vibrations at Γ from displacements in r²SCAN+rVV10, for the crystal as our DFT code relaxed it."], "values": {"highest phonon at Γ with LO–TO splitting": 299, "TO phonon at Γ": 237, "LO phonon at Γ": 298}}, {"method": "r²SCAN+rVV10", "program": "our DFT code", "structure_from": "r²SCAN+rVV10", "calculation": "lattice dynamics at Γ", "values": {"highest phonon at Γ without LO–TO splitting": 300}, "vCPU_hours": 0.097, "longest_run": "Our DFT code, r²SCAN+rVV10 finite-difference Γ-point phonons with their ground state (4 atoms, 196 k-points): 87 s on 4 vCPUs (Intel Xeon)"}, {"method": "r²SCAN+rVV10, harmonic", "program": "our DFT code", "structure_from": "r²SCAN+rVV10", "calculation": "harmonic phonons", "values": {"highest phonon at Γ without LO–TO splitting": 300, "highest phonon at Γ with LO–TO splitting": 300}, "vCPU_hours": 7.3, "longest_run": "Our DFT code, r²SCAN+rVV10 single point (16 atoms, 96 k-points): 3.2 min on 16 vCPUs (Intel Xeon)"}, {"method": "r²SCAN-L", "program": "VASP 6.6.1", "structure_from": "r²SCAN-L", "calculation": "lattice dynamics at Γ", "values": {"highest phonon at Γ without LO–TO splitting": 288}}, {"method": "SCAN", "program": "VASP 6.6.1", "structure_from": "SCAN", "calculation": "lattice dynamics at Γ", "values": {"highest phonon at Γ without LO–TO splitting": 293}}], "hybrid functionals": [{"method": "B3LYP", "program": "our DFT code", "structure_from": "B3LYP", "calculation": "the dielectric response", "qualified_as": {"TO phonon at Γ": "the highest polar mode's", "LO phonon at Γ": "the highest of several in any direction"}, "values": {"highest phonon at Γ with LO–TO splitting": 287, "TO phonon at Γ": 217, "LO phonon at Γ": 287}, "vCPU_hours": 1.5, "longest_run": "Our DFT code, B3LYP DFPT Γ-point phonons with their ground state (4 atoms, 196 k-points): 2.0 min on 32 vCPUs (Intel Xeon)"}, {"method": "B3LYP", "program": "our DFT code", "structure_from": "B3LYP", "calculation": "lattice dynamics at Γ", "values": {"highest phonon at Γ without LO–TO splitting": 285}, "vCPU_hours": 1.0, "longest_run": "Our DFT code, B3LYP DFPT Γ-point phonons with their ground state (4 atoms, 196 k-points): 2.0 min on 32 vCPUs (Intel Xeon)"}, {"method": "HSE06", "program": "our DFT code", "structure_from": "HSE06", "calculation": "the dielectric response", "qualified_as": {"TO phonon at Γ": "the highest polar mode's", "LO phonon at Γ": "the highest of several in any direction"}, "values": {"highest phonon at Γ with LO–TO splitting": 297, "TO phonon at Γ": 230, "LO phonon at Γ": 297}, "vCPU_hours": 1.8, "longest_run": "Our DFT code, HSE06 DFPT permittivity and Born charges with their ground state (4 atoms, 75 k-points, 600-point k-mesh for the field's response in a reduced basis, 18-point k-mesh for the exact exchange in that response): 2.8 min on 16 vCPUs (Intel Xeon)"}, {"method": "HSE06", "program": "our DFT code", "structure_from": "HSE06", "calculation": "lattice dynamics at Γ", "values": {"highest phonon at Γ without LO–TO splitting": 296}, "vCPU_hours": 1.0, "longest_run": "Our DFT code, HSE06 DFPT Γ-point phonons with their ground state (4 atoms, 196 k-points): 1.9 min on 32 vCPUs (AMD EPYC)"}, {"method": "HSE06+D3", "program": "our DFT code", "structure_from": "HSE06+D3", "calculation": "the dielectric response", "qualified_as": {"TO phonon at Γ": "the highest polar mode's", "LO phonon at Γ": "the highest of several in any direction"}, "values": {"highest phonon at Γ with LO–TO splitting": 312, "TO phonon at Γ": 247, "LO phonon at Γ": 310}, "vCPU_hours": 1.5, "longest_run": "Our DFT code, HSE06 DFPT permittivity and Born charges with their ground state (4 atoms, 75 k-points, 600-point k-mesh for the field's response in a reduced basis, 18-point k-mesh for the exact exchange in that response): 3.3 min on 16 vCPUs (Intel Xeon)"}, {"method": "HSE06+D3", "program": "our DFT code", "structure_from": "HSE06+D3", "calculation": "lattice dynamics at Γ", "values": {"highest phonon at Γ without LO–TO splitting": 312}, "vCPU_hours": 0.51, "longest_run": "Our DFT code, HSE06+D3 DFPT Γ-point phonons with their ground state (4 atoms, 196 k-points): 1.9 min on 16 vCPUs (Intel Xeon)"}, {"method": "HSEsol", "program": "our DFT code", "structure_from": "HSEsol", "calculation": "the dielectric response", "qualified_as": {"TO phonon at Γ": "the highest polar mode's", "LO phonon at Γ": "the highest of several in any direction"}, "values": {"highest phonon at Γ with LO–TO splitting": 306, "TO phonon at Γ": 242, "LO phonon at Γ": 305}, "vCPU_hours": 1.4, "longest_run": "Our DFT code, HSEsol DFPT Γ-point phonons with their ground state (4 atoms, 196 k-points): 2.6 min on 16 vCPUs (Intel Xeon)"}, {"method": "HSEsol", "program": "our DFT code", "structure_from": "HSEsol", "calculation": "lattice dynamics at Γ", "values": {"highest phonon at Γ without LO–TO splitting": 306}, "vCPU_hours": 0.69, "longest_run": "Our DFT code, HSEsol DFPT Γ-point phonons with their ground state (4 atoms, 196 k-points): 2.6 min on 16 vCPUs (Intel Xeon)"}, {"method": "PBE0", "program": "our DFT code", "structure_from": "PBE0", "calculation": "the dielectric response", "qualified_as": {"TO phonon at Γ": "the highest polar mode's", "LO phonon at Γ": "the highest of several in any direction"}, "values": {"highest phonon at Γ with LO–TO splitting": 299, "TO phonon at Γ": 231, "LO phonon at Γ": 299}, "vCPU_hours": 1.1, "longest_run": "Our DFT code, r²SCAN DFPT permittivity and Born charges with their ground state (4 atoms, 196 k-points, 600-point k-mesh for the field's response in a reduced basis): 2.0 min on 4 vCPUs (Intel Xeon)"}, {"method": "PBE0", "program": "our DFT code", "structure_from": "PBE0", "calculation": "lattice dynamics at Γ", "values": {"highest phonon at Γ without LO–TO splitting": 297}, "vCPU_hours": 0.65, "longest_run": "Our DFT code, PBE0 DFPT Γ-point phonons with their ground state (4 atoms, 196 k-points): 73 s on 32 vCPUs (AMD EPYC)"}, {"method": "r²SCAN0", "program": "our DFT code", "structure_from": "r²SCAN0", "calculation": "the dielectric response", "qualified_as": {"TO phonon at Γ": "the highest polar mode's", "LO phonon at Γ": "the highest of several in any direction"}, "values": {"highest phonon at Γ with LO–TO splitting": 306, "TO phonon at Γ": 237, "LO phonon at Γ": 306}, "vCPU_hours": 1.0, "longest_run": "Our DFT code, r²SCAN0 DFPT Γ-point phonons with their ground state (4 atoms, 196 k-points): 2.5 min on 16 vCPUs (Intel Xeon)"}, {"method": "r²SCAN0", "program": "our DFT code", "structure_from": "r²SCAN0", "calculation": "lattice dynamics at Γ", "values": {"highest phonon at Γ without LO–TO splitting": 305}, "vCPU_hours": 0.66, "longest_run": "Our DFT code, r²SCAN0 DFPT Γ-point phonons with their ground state (4 atoms, 196 k-points): 2.5 min on 16 vCPUs (Intel Xeon)"}, {"method": "r²SCANh", "program": "our DFT code", "structure_from": "r²SCANh", "calculation": "the dielectric response", "qualified_as": {"TO phonon at Γ": "the highest polar mode's", "LO phonon at Γ": "the highest of several in any direction"}, "values": {"highest phonon at Γ with LO–TO splitting": 300, "TO phonon at Γ": 234, "LO phonon at Γ": 300}, "vCPU_hours": 1.1, "longest_run": "Our DFT code, r²SCAN DFPT permittivity and Born charges with their ground state (4 atoms, 196 k-points, 600-point k-mesh for the field's response in a reduced basis): 2.0 min on 4 vCPUs (Intel Xeon)"}, {"method": "r²SCANh", "program": "our DFT code", "structure_from": "r²SCANh", "calculation": "lattice dynamics at Γ", "values": {"highest phonon at Γ without LO–TO splitting": 300}, "vCPU_hours": 0.61, "longest_run": "Our DFT code, r²SCANh DFPT Γ-point phonons with their ground state (4 atoms, 196 k-points): 69 s on 32 vCPUs (AMD EPYC)"}]}, "notes_on_the_results": {"notes_on_several_methods": [{"methods": ["LDA in our DFT code, on the structure from LDA", "BLYP in our DFT code, on the structure from BLYP", "PBE in our DFT code, on the structure from PBE", "PBEsol in our DFT code, on the structure from PBEsol", "revPBE in our DFT code, on the structure from revPBE", "RPBE in our DFT code, on the structure from RPBE", "PBE+D3 in our DFT code, on the structure from PBE+D3", "revPBE+D3 in our DFT code, on the structure from revPBE+D3", "r²SCAN in our DFT code, on the structure from r²SCAN", "r²SCAN+D3 in our DFT code, on the structure from r²SCAN+D3"], "note": "The k-mesh may be coarse for the vibrations. It wasn't refined further, since a small error in their forces would change the static permittivity by under 4%."}, {"methods": ["B3LYP in our DFT code, on the structure from B3LYP", "PBE0 in our DFT code, on the structure from PBE0", "r²SCAN0 in our DFT code, on the structure from r²SCAN0", "r²SCANh in our DFT code, on the structure from r²SCANh"], "note": "The field's k-mesh was a little too coarse. So the response is corrected by two thirds of the change that r²SCAN shows from that mesh to a converged one, since HSE06's electronic permittivity changed by about that share in our tests."}]}}